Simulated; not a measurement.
{"formula": "Ba2Pt3CuGa4", "space_group": "P-4m2", "property": "plasma frequency and Fermi velocity", "method": {"name": "r²SCAN", "program": "The DFT code and BoltzTraP2 26.3.1", "known_error": "In our tests on 28 metals, its plasma frequencies missed the measured ones by 13% in the median and were mostly too high, most of all in the magnets Fe and FeSn, at 1.7 and 2.6 times the measured."}, "notes": ["BoltzTraP2 interpolated the bands from 252 irreducible k-points. The sums over the Fermi surface are at 300 K, without spin–orbit coupling. The plasma frequency is Drude's, unscreened. All electrons are taken to have one mean free path λ, which isn't calculated. Correlations that make electrons heavier are left out."], "structure": {"cell": {"a": 4.507, "c": 10.291}, "sites": [["Ba", "2g", 0, 0.5, 0.2457], ["Pt", "1a", 0, 0, 0], ["Pt", "2g", 0, 0.5, 0.6249], ["Cu", "1b", 0.5, 0.5, 0], ["Ga", "1c", 0.5, 0.5, 0.5], ["Ga", "1d", 0, 0, 0.5], ["Ga", "2g", 0, 0.5, 0.8846]], "relaxed_in": "r²SCAN", "starting_structure": "a calculated one from the Alexandria database"}, "values": {"plasma_frequency_eV": 4.19, "rms_fermi_velocity_1e5_m_per_s": 5.34, "resistivity_times_mean_free_path_1e-16_ohm_m2": 15.5, "lowest_plasma_frequency_eV": 2.77, "highest_plasma_frequency_eV": 4.74, "resistivity_times_mean_free_path_along_best_axis_1e-16_ohm_m2": 12.0, "resistivity_times_mean_free_path_along_worst_axis_1e-16_ohm_m2": 37.0}, "ground_state": {"method": "r²SCAN", "program": "dft", "energy_above_hull_meV_per_atom": 48, "magnetic_order": "none"}, "notes_on_the_results": {"notes": ["The plasma frequency is 4.74 eV in the ab plane and 2.77 along c, with a root mean square of 4.19. On their own k-mesh, these sums have 0.49 states per eV and atom at the Fermi level.", "The resistivity times λ is 12.0 × 10⁻¹⁶ Ω m² in the ab plane and 37.0 along c, with a harmonic mean of 15.5."]}, "run_times": {"this_property": ["r²SCAN single point with band energies (10 atoms, 216 k-points, bands at 50 k-points): 40 s on 4 vCPUs (AMD EPYC).", "r²SCAN single point with band energies, 4 runs (10 atoms, 216 k-points): from 17 s (bands at 105 k-points) to 39 s (bands at 320 k-points) on 16 vCPUs (AMD EPYC), summing to 1.9 min.", "BoltzTraP2, band interpolation and Boltzmann transport, 3 runs (10 atoms): from 5 s (8 bands, 50 irreducible k-points) to 5 s (8 bands, 252 irreducible k-points) on 4 vCPUs (AMD EPYC), summing to 15 s.", "Together these used 34 vCPU-minutes."]}}